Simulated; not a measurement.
{"formula": "ScPd2Ga", "space_group": "P6_3/mmc", "property": "relaxed structure and formation energy", "method": {"name": "r²SCAN", "program": "dft", "known_error": "On alloys and other crystals with few anions or none in our tests, it missed measured formation enthalpies by 0.05 eV per atom and volumes by 1.5% on average. Its competing phases and elements may have used any of our builds. Put on one zero, their energies agreed within 0.13 meV per atom in nine of ten, but about one magnetic run in fifty ended in another state."}, "notes": ["A learned potential took the relaxation's first steps, and DFT finished it. No distortion of lower symmetry was looked for, except any that an order of spins or orbitals brings, so the crystal may be unstable against one.", "The hull is built from a list of measured and predicted phases of these elements, in the same method. Most of those were relaxed by a learned potential and then loosely by DFT, which in a few left the potential's cell as it was.", "In our tests the cohesive energies of 22 transition metals missed by 0.4 eV per atom on average, and a compound carries its elements' errors in proportion.", "The states at the Fermi level are averaged over about 0.1 eV.", "The formation energy is relative to hcp Sc (ferromagnetic in r²SCAN, unlike the real metal; the moments lower that metal by about 40 meV per Sc atom), fcc Pd (ferromagnetic in r²SCAN, unlike the real metal; the moments lower that metal by about 10 meV per Pd atom) and α-Ga."], "values": {"formation_energy_eV_per_atom": -0.864, "energy_above_hull_meV_per_atom": 18, "cohesive_energy_eV_per_atom": 4.63, "band_gap_eV": 0.0, "states_at_fermi_level_per_eV_per_atom": 0.64, "unenhanced_sommerfeld_coefficient_mJ_per_K2_per_mol_of_atoms": 1.51, "density_g_per_cm3": 8.02, "volume_Å3_per_atom": 16.96, "magnetic_order": "none", "dimensions_of_bonding": 3, "is_polar": false, "nearest_neighbours_Å": {"Pd–Ga": 2.58, "Sc–Pd": 2.85}, "neighbours": {"Sc": "8 Pd (6 at 2.85 and 2 at 2.87 Å) and 6 Ga at 3.27 Å", "Pd": "3 Ga at 2.58 Å, 4 Pd (1 at 2.82 and 3 at 2.87 Å) and 4 Sc (3 at 2.85 and 1 at 2.87 Å)", "Ga": "6 Pd at 2.58 Å and 6 Sc at 3.27 Å"}, "lowest_mixture_of_other_formulas": [{"formula": "Sc2Pd5Ga", "space_group": "Pbam", "share_of_atoms": 0.4, "formation_energy_eV_per_atom": -0.89, "structure_is_from": "Alexandria"}, {"formula": "ScPd3Ga2", "space_group": "P6_3/mmc", "share_of_atoms": 0.3, "formation_energy_eV_per_atom": -0.824, "structure_is_by_analogy": true}, {"formula": "ScPdGa", "space_group": "Pnma", "share_of_atoms": 0.3, "formation_energy_eV_per_atom": -0.892, "structure_is_from": "the Materials Project"}], "energy_above_that_mixture_meV_per_atom": 7}, "measured": ["Measured on ScGaPd2 (Fm-3m): volume 15.97 Å³/atom (diffraction)."], "structure": {"cell": {"a": 4.278, "c": 8.559}, "sites": [["Sc", "2c", "1/3", "2/3", 0.25], ["Pd", "4f", "1/3", "2/3", 0.5851], ["Ga", "2a", 0, 0, 0]], "relaxed_in": "r²SCAN", "before_relaxation": {"source": "a calculated one from the Alexandria database", "space_group": "P6_3/mmc", "cell": {"a": 4.318, "c": 8.604}, "sites": [["Sc", "2c", "1/3", "2/3", 0.25], ["Pd", "4f", "1/3", "2/3", 0.5856], ["Ga", "2a", 0, 0, 0]]}}, "notes_on_the_results": {"notes": ["The crystal lies 18 meV per atom above another structure of this formula, a measured one (COD 1523491) in space group Fm-3m. That structure has a formation energy of −0.882 eV per atom and 15.9 Å³ per atom, and is listed with 4 atoms in its primitive cell. On its own mesh of k-points, that structure's gap is zero in r²SCAN.", "No lower state came from starting with parallel or opposed spins."]}, "run_times": {"relaxation_and_ground_state": ["The learned potential PET-MAD, first guess at the structure, which DFT may not use (8 atoms): 11 s on 4 vCPUs (Intel Xeon).", "r²SCAN single point, 8 runs: from 7 s (8 atoms, 256 k-points, light settings) to 28 s (16 atoms, 128 k-points, spin-polarised, light settings) on 4 vCPUs, summing to 1.7 min.", "r²SCAN single point, 2 runs (16 atoms, 128 k-points, spin-polarised, light settings): 12 s each on 16 vCPUs (AMD EPYC).", "r²SCAN relaxation (8 atoms, 405 k-points, 5 steps): 18 s on 4 vCPUs (AMD EPYC).", "r²SCAN single point with band energies (8 atoms, 405 k-points, bands at 147 k-points): 18 s on 4 vCPUs (Intel Xeon).", "Together these used 16 vCPU-minutes."]}}